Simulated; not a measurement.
{"formula": "Sb2Se", "space_group": "P-3m1", "property": "optical response and colour of a metal", "method": {"name": "r²SCAN+rVV10", "program": "dft", "known_error": "In our tests on 21 metals, its reflectance near 633 nm missed the measured one by 4 percentage points in the median, but by 19 to 28 in copper, TiN and AuAl₂, and in an earlier test by 38 in VN."}, "notes": ["The spectrum is that of independent particles, without local fields or spin–orbit coupling. The free electrons' damping isn't calculated, but taken as 0.1 eV. The transitions between bands are smeared by 0.1 eV, and their lifetimes, which would smooth peaks and dips, are left out.", "A reflectance is a flat surface's at normal incidence, and the colour is that of its mirror reflection in daylight. They and ε are means over polarisations. The film is free-standing and has that mean ε, and the sunlight is AM1.5G. The sphere is far smaller than the wavelength, and a value for a range is a mean over photon energy.", "Local fields would change ε most for light polarised perpendicular to its layers."], "caution": "Some of these results are doubtful; see the notes after them.", "values": {"unscreened_plasma_energy_of_free_electrons_eV": null, "polarisation_of_plasmon_and_onset": "none, as they are those of the mean ε", "lowest_plasmon_eV": null, "interband_onset_eV": null, "reflectance_percent": {"450 nm": 63, "550 nm": 61, "633 nm": 60, "650 nm": 60}, "permittivity_at_633_nm": {"ε1": 14, "ε2": 38}, "interband_ε2": {"0.5 eV": 30, "0.75 eV": 28, "1 eV": 22, "1.25 eV": 20, "1.5 eV": 24, "2 eV": 37, "3 eV": 25, "5 eV": 5.5}, "colour_CIELAB": {"L*": 82, "a*": -1, "b*": -2, "C*": 2}, "sunlight_absorbed_by_an_opaque_piece_percent": 43, "daylight_through_a_10_nm_film_percent": 11, "width_of_hyperbolic_range_eV": 0.0, "absorption_of_a_small_sphere_in_water_um2_per_um3": {"400 to 700 nm": 7.9, "700 to 1350 nm": 2.4}, "mean_interband_ε2_from_800_to_2500_nm": 24}, "structure": {"cell": {"a": 4.173, "c": 17.314}, "sites": [["Sb", "2c", 0, 0, 0.3368], ["Sb", "2d", "1/3", "2/3", 0.1031], ["Sb", "2d", "1/3", "2/3", 0.4276], ["Se", "1a", 0, 0, 0], ["Se", "2d", "1/3", "2/3", 0.8112]], "relaxed_in": "r²SCAN+rVV10", "starting_structure": "a calculated one, made by putting other elements into a structure from the Materials Project or the Crystallography Open Database and relaxing it with the learned potential PET-OMat"}, "ground_state": {"method": "r²SCAN+rVV10", "program": "dft", "energy_above_hull_meV_per_atom": 20, "magnetic_order": "none"}, "notes_on_the_results": {"notes": ["In this method it is a semimetal, whose few free carriers depend on how the Fermi level is smeared. Their plasma energy comes out about 1.1 eV (1.2 across c and 0.8 along c), which is too rough to count as a value, and the plasmon gets none either.", "Up to 8 eV, the mean ε₂ of the transitions between bands has a local peak of 39 at 1.9 eV. It is already over 1 at 0.3 eV, the lowest energy that is looked at, so no onset is given.", "At 633 nm, depending on the polarisation, it reflects 62% across c and 56% along c, a contrast of 7 points by the unrounded values.", "The absorption of a small sphere of it in water has no strong, clear peak between 0.5 and 5 eV, but rises to 88 μm² per μm³ by 5 eV. The sphere's plasmon needs ε₁ near −3.5 and a small ε₂.", "From 7.18 eV to 8 eV, the highest that is looked at, ε₁ is negative for one polarisation and positive for another, and that is the widest of several such stretches. But to count as hyperbolic it has to be larger in size than ε₂ in both, and no such range is 0.05 eV wide. Within that stretch it comes nearest at 7.44 eV, where ε is −0.86 + 3.1i across c and 0.87 + 3.2i along c.", "The remaining notes are on the crystal's structure and ground state.", "The ground state's bands, in r²SCAN+rVV10, touch or overlap only slightly, and that functional can close a real gap."]}, "run_times": {"this_property": ["r²SCAN+rVV10 single point with independent-particle optics (9 atoms, 324 k-points, 71 empty bands): 44 min on 4 vCPUs (AMD EPYC)."]}}